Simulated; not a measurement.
{"step": "Ta(CH3)3Cl2* + H* → Ta(CH3)2Cl2* + CH4*", "covered_by": "H*, 21 in the cell, or 13.8 a nm²", "face": "TaSi₂(10-12)", "about": "Part of a network of reactions for the thermal atomic layer deposition of TaSi2 on itself. The slab was cut from the crystal at rev-vdW-DF2's lattice (a = 4.800, c = 6.586 Å), and is 7.6 Å thick, with its lowest 52% of atoms held and Si outermost. In rev-vdW-DF2 it had the lowest surface energy of 24 endings of 6 low-index faces that aren't polar, each in its smallest cell, at chemical potentials midway between those of the film's equilibria with its two neighbouring solids. In rev-vdW-DF2's tests of this slab with Cl, CO and an adatom, a finer k-mesh than the energies' moved an energy of adsorption by up to 0.009 eV (0.6%), a wider cell (where the site was the same) by 0.01 eV (0.7%), and more held layers by 0.06 eV (3.8%), where the percentages are of those energies' mean size.", "method": "Plane-wave PAW DFT in our DFT code. rev-vdW-DF2 made the structures and vibrations, from starts that learned potentials proposed, and r²SCAN+rVV10, optB88-vdW and RPBE are single points on those structures. optB88-vdW is close kin to rev-vdW-DF2, so their agreement shows little. RPBE has no dispersion, so it binds large fragments too weakly, to the slab and to each other. A star marks what is adsorbed. Energies are electronic, with no zero-point energy unless they say so. PET-MAD ran with D3 dispersion. The slab is Ta27Si60, with its lowest 45 atoms held, in a cell of 1.53 nm² by 27.5 Å, with a dipole correction. Its k-mesh is 2×2 shifted for structures and 3×3 shifted for energies, which are extrapolated from a Gaussian smearing of 0.2 eV. Each energy had a search for lower electronic states. rev-vdW-DF2's also tested for a magnet, and the other methods have spin only where it found one. In a bond or a structure the slab's atoms are marked (s) and the layer's (l), and z is from the slab's highest atom under the layer alone. Atoms count as bonded within 1.22 times the sum of their covalent radii plus 0.1 Å, and hollows of different stacking aren't told apart. Wavenumbers are with the slab held still, so by the reduced mass the stretch of a bond to one of its atoms is too low, by up to about half where that atom is much the lighter. The layer is held still too, so the stretch of a heavy atom's bond to one of its light atoms can be several times too low. The layer's copies are spectators, and whatever the equation names is added to them. Every structure has that same count, which stay whole on the slab but are arranged anew, and its energy is taken against the layer alone, as its own search arranged it, which needn't be the lowest way. What is added can squeeze the spectators into the rest of a small cell, which can cost more than on a wide face at this coverage. Only a metal atom that is added, bare or in a complex, may bond to spectators, and not if one of its ligands is their like. Any other bond to one counts as another species, and so as another step. Whether such a layer would form, or last at a process's temperature, isn't tested here. Each reactant and product is at its lowest found, in a cell of its own with the whole layer. But Ta(CH3)3Cl2* was sought by landing the free molecule, so a lower form may lie behind a barrier. A path may pass through such a form, and the values still count from the given one.", "the_layer_alone_in_rev-vdW-DF2": {"copies_by_their_bonds": {"H to 1 Si and 1 Ta": 13, "H to 1 Si": 7, "H to 2 Ta": 1}}, "search": "The learned potential PET-MAD began 18 scans and 40 guesses with the bonds half made, tried tops in 112 further arrangements of the spectators, and refined the lowest. DFT tried 1 of its lowest paths, and a lower one may exist. Moves between sites, of the spectators too, are taken to be faster than the step.", "known_errors": ["Against 15 barriers of small molecules on Ru, Rh, Ir and NiAl, derived from measurements (three are those of functionals that match molecular beams, one of them RPBE), the mean absolute error was 0.41 eV (46% of the mean size) in rev-vdW-DF2, 0.50 (55%) in r²SCAN+rVV10, 0.35 (39%) in optB88-vdW and 0.16 (18%) in RPBE. On average rev-vdW-DF2 put the 7 from the gas 0.56 eV (77%) too low, the 5 splittings on the surface 0.29 eV (31%) too low and the 3 recombinations 0.28 eV (22%) too high. In rev-vdW-DF2, 29 differences between them of over 0.2 eV (0.87 on average) were 58% off, and 86% had the right sign. So rev-vdW-DF2 missed our pass mark (0.2 eV and 25%, with differences under 50% off and 85% right in sign). RPBE met it. Trends between faces are barely tested. No measured case had a halogen, a precursor or a large ligand, or was on Mo or a silicide.", "In all 26 whole reactions that were checked against tabulated enthalpies (of metal halides, carbonyls and RuO₄), all four methods put the way from the gaseous precursor to the film too far uphill, by a mean 1.6 to 1.9 eV a molecule (47% to 57% of the mean size). Their spread doesn't show this error, and how it's shared among the steps is unknown.", "That check is of clean faces. Among spectators only two values were checked, water's binding among O on Ru and CO's barrier to burning among O on Rh (with 0.44 of a layer, against the measured 0.5), and the mean absolute error was 0.18 eV (20% of the mean size) in rev-vdW-DF2, 0.33 (37%) in r²SCAN+rVV10, 0.18 (21%) in optB88-vdW and 0.27 (30%) in RPBE. These are too few for a pass.", "A lower arrangement may exist. A fragment that is no step's reactant has seldom had such a start.", "Of 161 random states and tops on covered faces, a search twice as long from another seed found one lower by over 0.1 eV for 29 (18%), by 1.12 eV at most, and only a higher one for 25. It found one for 1 of the 2 that had none.", "In 14 random cases with no spin in the narrower cells, VASP's r²SCAN+rVV10 gave the saddles' heights over their two ends within 0.008 eV of this program's on average (1.0% of their mean size), and 0.04 eV at worst."], "outcome": "The top is a saddle that was converged on DFT's forces, with a negative curvature along its mode. DFT relaxations from its two sides gave the structures before and after it. Those could stop at 0.05 eV/Å, so either may be a shelf and no true minimum.", "top_above_the_reactants_eV": {"covered": {"rev-vdW-DF2": 1.28, "r²SCAN+rVV10": 1.24, "optB88-vdW": 1.42, "RPBE": 1.76, "range": "0.52 eV, 36% of their mean size (0.18 eV without RPBE)"}, "clean": {"rev-vdW-DF2": 0.83, "r²SCAN+rVV10": 0.98, "optB88-vdW": 0.77, "RPBE": 0.67}}, "rise_of_the_top_from_the_clean_face_eV": {"rev-vdW-DF2": 1.4, "r²SCAN+rVV10": 1.21, "optB88-vdW": 1.27, "RPBE": 0.84, "range": "0.56 eV, 47% of their mean size (0.19 eV without RPBE)", "signs": "agree"}, "rates": {"about": "By transition-state theory, at kT/h over the highest in free energy of the top and the two sides, with no tunnelling, diffusion or count of equivalent paths. Where two fragments meet, a constant is per site, and is to be multiplied by both coverages. The adsorbate's atoms vibrate harmonically on a rigid slab, with imaginary modes and those under 50 cm⁻¹ raised to that, which understates the entropy of what is loosely bound. They leave out the layer's own vibrations and the entropy of its arrangements. The products apart have no energy here, so no rise to them is counted.", "°C": [200, 300, 400], "forward": {"rev-vdW-DF2_zero_point_change_to_the_top_eV": -0.01, "rev-vdW-DF2_prefactor_over_the_top_at_300_°C_per_s": "8.2e+11", "log10_rate_constant_per_s": {"rev-vdW-DF2": [-1.6, 0.8, 2.4], "r²SCAN+rVV10": [-1.2, 1.1, 2.7], "optB88-vdW": [-3.1, -0.5, 1.4], "RPBE": [-6.7, -3.4, -1.1], "range": [5.5, 4.5, 3.8], "range_without_RPBE": [1.9, 1.6, 1.3]}}}, "in_rev-vdW-DF2": {"apart": {"Ta(CH3)3Cl2*": "it lies clear of the slab", "H*": "H to 1 Si and 1 Ta"}, "along_the_path": {"before": {"eV_against_the_top_on_the_structures_mesh": -0.71, "parting_Ta1–C10_Å": 2.2, "forming_C10–H16_Å": 2.52, "bonded": "H to 1 Si"}, "top": {"eV_against_the_top_on_the_structures_mesh": 0.0, "parting_Ta1–C10_Å": 2.36, "forming_C10–H16_Å": 1.49, "bonded": "Ta to 1 Si; H to 1 Si"}, "after": {"eV_against_the_top_on_the_structures_mesh": -1.1, "parting_Ta1–C10_Å": 4.57, "forming_C10–H16_Å": 1.1, "bonded": "Ta to 1 Si"}}, "at_the_top": {"bonds_to_the_slab_Å": {"Ta1–Si(s)": [3.17], "H16–Si(s)": [1.81]}, "own_bonds_Å": {"Ta1–C2": 2.17, "Ta1–C6": 2.13, "Ta1–C10": 2.36, "Ta1–Cl14": 2.31, "Ta1–Cl15": 2.34, "Ta1–H16": 1.93}, "bader_charge_e": -0.14, "bader_charges_e": {"Ta1": 2.19, "C2": -0.45, "C6": -0.47, "C10": -0.28, "Cl14": -0.54, "Cl15": -0.56}, "work_function_eV": {"the_layer_alone": 4.7, "with_it": 4.64}, "wavenumbers_cm-1": "859i 25 33 41 57 63 72 103 128 153 180 191 207 236 249 265 305 338 357 421 450 503 538 568 625 661 668 835 986 1146 1155 1198 1342 1358 1362 1374 1385 1411 1558 2873 2882 2899 2949 2977 3004 3007 3016 3068", "to_the_nearest_spectators_Å": ["H9–H(l) 1.90", "H3–H(l) 1.99", "H11–H(l) 2.29"], "structure_Å": "Ta1 0.00 0.00 2.82; C2 -0.42 2.13 2.84; H3 -0.85 2.55 1.92; H4 -1.07 2.43 3.68; H5 0.57 2.60 3.00; C6 1.93 0.00 1.92; H7 2.50 -0.74 2.51; H8 2.37 1.00 2.14; H9 2.09 -0.21 0.85; C10 -2.33 0.13 2.48; H11 -2.79 1.10 2.23; H12 -2.88 -0.70 2.03; H13 -2.36 0.00 3.58; Cl14 0.76 0.12 5.00; Cl15 -0.58 -2.26 2.65; H16 -1.30 0.18 1.41; Si(s) -0.63 0.42 -0.26; H(l) 1.29 -1.44 -0.36; H(l) -1.95 2.86 0.28; H(l) -3.93 1.53 0.30"}}, "notes": ["Ta(CH3)3Cl2* is bound differently on the clean face (Ta to 3 Si and 3 Ta; C to 1 Si; C to 1 Ta; H to 1 Ta; Cl to 1 Ta (×2)), so the two faces' values are of unlike states.", "The two faces' tops are bound in unlike ways, so their difference includes a change of path."], "notes_on_the_results": {"doubts": ["H*, with the layer, moves an atom of the slab by about 0.98 Å, so it doesn't simply lie on the face as that was cut.", "The top, with the layer, moves an atom of the slab by about 1.02 Å, so it doesn't simply lie on the face as that was cut."]}, "run_times": ["a search for a fragment's layers with the learned potential PET-MAD (123 atoms): 3,215 s on 16 vCPUs (AMD EPYC).", "anneals by molecular dynamics, and relaxations with a learned potential, and not DFT (108 atoms): 115 s on one shared H100.", "relaxations with a learned potential, and not DFT (108 atoms): 1 s on one shared H100.", "rev-vdW-DF2 relaxation of a slab in our DFT code, 5 runs (108 atoms): 78 to 324 s each on 16 vCPUs (AMD EPYC, Intel Xeon).", "rev-vdW-DF2 single point on a slab in our DFT code, with a search for lower electronic states, 4 runs (108 to 124 atoms): 32 to 1,484 s each on 16 vCPUs (AMD EPYC, Intel Xeon).", "a search for a fragment's poses with the learned potential PET-MAD (102 atoms): 1,146 s on 16 vCPUs (AMD EPYC).", "a search for a step's saddles with the learned potential PET-MAD, 2 runs (103 to 124 atoms): 1,378 to 2,953 s each on 16 vCPUs (AMD EPYC).", "a search for a fragment's poses among spectators with the learned potential PET-MAD (123 atoms): 1,249 s on 16 vCPUs (Intel Xeon).", "rev-vdW-DF2 search for a saddle and its ends in our DFT code, with the learned potential PET-MAD choosing the steps (124 atoms): 3,502 s on 16 vCPUs (Intel Xeon).", "r²SCAN+rVV10 single point on a slab in our DFT code, with a search for lower electronic states, 2 runs (108 to 124 atoms): 228 to 379 s each on 16 vCPUs (AMD EPYC, Intel Xeon).", "optB88-vdW single point on a slab in our DFT code, with a search for lower electronic states, 2 runs (108 to 124 atoms): 122 to 215 s each on 16 vCPUs (Intel Xeon).", "RPBE single point on a slab in our DFT code, with a search for lower electronic states, 2 runs (108 to 124 atoms): 64 to 278 s each on 16 vCPUs (AMD EPYC, Intel Xeon).", "rev-vdW-DF2 force constants of an adsorbate by finite differences in our DFT code, 3 runs (124 atoms): 971 to 3,125 s each on 16 vCPUs (Intel Xeon)."]}